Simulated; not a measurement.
{"formula": "Cs3RbK2F6", "space_group": "C2/m", "property": "orbital make-up of the electronic states", "method": {"name": "r²SCAN, with Löwdin's projections of the states", "program": "our DFT code", "known_error": "In our tests on 61 crystals, our DFT code and VASP agreed within 0.05 eV on a centre and 1 point on a share nine times in ten, but another choice of orbitals often changes a share by 10 to 60% of itself, and typically moves a centre by 0.1 eV, or by 0.3 for an early metal's d and 0.7 for a metal's p."}, "notes": ["Our DFT code projects the states on free atoms' orbitals, made orthogonal by Löwdin's method, and our own script averages over energy, so counts and shares are approximate.", "A shell's centre is the mean energy of the middle 80% of its filled states, over all its element's atoms, and its marks are the means around their 10% and 90% points. Its count includes its share of the bonds, so a formally empty shell has one too.", "What a shell has below the lowest energy that is counted, as in the 2s bands of N, O and F, is left out, so its count can be short.", "Energies are from the valence-band top, and states are counted down to −12 eV, or −17 for Cs 5p, Rb 4p and K 3p. A shell may have gaps between its marks, so its centre is a mean and needn't be a level. Weight in a distant band can pull a mark far out, and the centre too.", "The shares of the highest filled and the lowest empty state are means over any states that are degenerate with them. Those within 0.3 eV can differ, since a flatter band nearby can outweigh that state.", "The empty d shell of Cs isn't projected on, so the other atoms' shares take in part of that weight.", "These states are calculated without spin–orbit coupling, which would split Cs 5p and Rb 4p.", "The remaining notes are on the crystal's structure and ground state.", "The gap of a halide in r²SCAN is typically 25 to 35% too narrow, by our tests."], "caution": "Some of these results are doubtful; see the notes after them.", "structure": {"cell": {"a": 6.99, "b": 12.104, "c": 7.032, "beta": 109.35}, "sites": [["Cs", "2a", 0, 0, 0], ["Cs", "4g", 0, 0.3346, 0], ["Rb", "2d", 0, 0.5, 0.5], ["K", "4h", 0, 0.1668, 0.5], ["F", "4i", 0.2306, 0, 0.7222], ["F", "8j", 0.2464, 0.3282, 0.7243]], "relaxed_in": "r²SCAN", "starting_structure": "a calculated one from the Alexandria database"}, "values": {"filled_shells": {"Cs 5p": {"electrons_per_atom": 5.9, "centre_eV": -5.32, "lower_mark_eV": -5.9, "upper_mark_eV": -4.5}, "Rb 4p": {"electrons_per_atom": 6.0, "centre_eV": -7.43, "lower_mark_eV": -7.6, "upper_mark_eV": -7.3}, "K 3p": {"electrons_per_atom": 6.0, "centre_eV": -10.03, "lower_mark_eV": -10.1, "upper_mark_eV": -9.9}, "F 2p": {"electrons_per_atom": 5.8, "centre_eV": -0.37, "lower_mark_eV": -0.7, "upper_mark_eV": -0.1}}, "shares_within_0.3_eV_of_the_valence_band_top_percent": {"F 2p": 94, "the rest": 6}, "shares_within_0.3_eV_of_the_conduction_band_bottom_percent": {"F 2p": 1, "the rest": 99}, "shares_of_the_highest_filled_state_percent": {"F 2p": 93, "the rest": 7}, "shares_of_the_lowest_empty_state_percent": {"the rest": 100}}, "ground_state": {"method": "r²SCAN", "program": "our DFT code", "energy_above_hull_meV_per_atom": 18, "magnetic_order": "none"}, "notes_on_the_results": {"notes": ["The highest energy at which Cs 5p holds most of the states is −4.72 eV, and the next band begins 3.90 eV above that. The highest energy at which Rb 4p holds most of the states is −7.32 eV, and the next band begins 1.20 eV above that. The highest energy at which K 3p holds most of the states is −9.92 eV, and the next band begins 2.35 eV above that.", "The rest of the states lies in shells that aren't named, such as most elements' outer s, or in no orbital, as between the atoms. At the conduction-band bottom it is so large that the named shells are a poor description. Most metals' empty p shells aren't projected on, so their neighbours' counts and shares take in part of that weight."]}, "run_times": {"this_property": ["Our DFT code, r²SCAN single point with density of states (12 atoms, 100 k-points, 900-point k-mesh for the density of states): 55 s on 16 vCPUs (Intel Xeon)."]}}